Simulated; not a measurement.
{"formula": "Au2InSn3", "space_group": "Ibam", "property": "Mössbauer parameters", "of": {"nucleus": "197Au"}, "method": {"name": "r²SCAN", "program": "dft", "known_error": "Those of linear gold(I) were 11 to 38% too small, and those of square-planar gold(III) up to 1.9 mm/s off, most of all where the measured one is near zero."}, "notes": ["Spin–orbit coupling is left out, which can move the gradients at and beside Au, In and Sn. In our tests it moved some heavy elements' by next to nothing, and Bi's in Bi₂Se₃ by over half.", "The line was fitted to shifts from −1.47 to +2.45 mm/s, so one outside that range may be further off.", "The remaining notes are on the crystal's structure and ground state.", "r²SCAN puts grey tin, the reference for Sn, about 0.1 eV per atom too far below white tin, the metal (against the real difference in Mehl et al., arXiv:2010.07168). So a metal's formation energy can be about 0.1 eV too high for each Sn atom, as our fit to measured intermetallics also finds, with a wide scatter. That changes its energy above the hull only where elemental Sn is a competing phase."], "values": {"sites": {"Au": {"isomer_shift_mm_per_s": null, "quadrupole_splitting_mm_per_s": -0.36, "Vzz_1e21_V_per_m2": -3.35, "asymmetry": 0.06, "Vzz_axis": "at 37° to its shortest bond (to In)"}}}, "structure": {"cell": {"a": 6.785, "b": 13.239, "c": 6.929}, "sites": [["Au", "8j", 0.2059, 0.3642, 0], ["In", "4c", 0, 0, 0], ["Sn", "4b", 0.5, 0, 0.25], ["Sn", "8g", 0, 0.2324, 0.25]], "relaxed_in": "r²SCAN", "starting_structure": "a calculated one from the Alexandria database"}, "ground_state": {"method": "r²SCAN", "program": "dft", "energy_above_hull_meV_per_atom": 107, "magnetic_order": "none"}, "notes_on_the_results": {"notes": ["The parameters are for atoms at rest. Velocities are for the γ ray of 77.3 keV. The splitting has the sign of eQVzz, for the ground level's tabulated quadrupole moment Q of +547 mb (Stone, IAEA, INDC(NDS)-0833, 2021).", "At Au the isomer shift comes out as +3.30 mm/s.", "At Au, a coarser mesh of k-points changes the quadrupole splitting by 0.04 mm/s.", "By Löwdin's projections in the DFT code, Au's d orbitals hold 9.59 electrons, and dxy + dx²−y² − (dxz + dyz)/2 − dz² is +0.02, with z along the axis of Vzz. These counts move charge from anions to cations, so they compare only between sites with like neighbours, and to about 0.03 electron. A positive imbalance makes Vzz more positive, but uneven p orbitals, which aren't counted, often outweigh it.", "The isomer shift is against a source in Pt, from the density at the nucleus by a straight line that is fitted to the measured shifts of 12 sites. It misses those by nearly a fifth of their range, so the shift isn't given as a value."]}, "run_times": {"this_property": ["r²SCAN single point with electric field gradients (12 atoms, 600 k-points): 65 s on 4 vCPUs (Intel Xeon).", "r²SCAN single point with electric field gradients on a coarser k-mesh as a check (12 atoms, 300 k-points): 63 s on 4 vCPUs (Intel Xeon).", "r²SCAN single point (12 atoms, 300 k-points): 11 s on 16 vCPUs (AMD EPYC).", "Together these used 11 vCPU-minutes."]}}